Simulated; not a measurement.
{"formula": "Cu3Au12In", "space_group": "P4/mmm", "property": "plasma frequency and Fermi velocity", "method": {"name": "r²SCAN", "program": "The DFT code and BoltzTraP2 26.3.1", "known_error": "In our tests on 28 metals, its plasma frequencies missed the measured ones by 13% in the median and were mostly too high, most of all in the magnets Fe and FeSn, at 1.7 and 2.6 times the measured."}, "notes": ["BoltzTraP2 interpolated the bands from 3570 irreducible k-points. The sums over the Fermi surface are at 300 K, without spin–orbit coupling. The plasma frequency is Drude's, unscreened. All electrons are taken to have one mean free path λ, which isn't calculated. Correlations that make electrons heavier are left out."], "structure": {"cell": {"a": 4.067, "c": 16.155}, "sites": [["Cu", "1a", 0, 0, 0], ["Cu", "2g", 0, 0, 0.2422], ["Au", "1c", 0.5, 0.5, 0], ["Au", "1d", 0.5, 0.5, 0.5], ["Au", "2h", 0.5, 0.5, 0.2428], ["Au", "4i", 0, 0.5, 0.1212], ["Au", "4i", 0, 0.5, 0.3648], ["In", "1b", 0, 0, 0.5]], "relaxed_in": "r²SCAN", "starting_structure": "a calculated one from the Alexandria database"}, "values": {"plasma_frequency_eV": 6.92, "rms_fermi_velocity_1e5_m_per_s": 10.3, "resistivity_times_mean_free_path_1e-16_ohm_m2": 10.9, "lowest_plasma_frequency_eV": 6.7, "highest_plasma_frequency_eV": 7.02, "resistivity_times_mean_free_path_along_best_axis_1e-16_ohm_m2": 10.6, "resistivity_times_mean_free_path_along_worst_axis_1e-16_ohm_m2": 11.7}, "ground_state": {"method": "r²SCAN", "program": "dft", "energy_above_hull_meV_per_atom": 20, "magnetic_order": "none"}, "notes_on_the_results": {"notes": ["The plasma frequency is 7.02 eV in the ab plane and 6.70 along c, with a root mean square of 6.92. On their own k-mesh, these sums have 0.29 states per eV and atom at the Fermi level.", "The resistivity times λ is 10.6 × 10⁻¹⁶ Ω m² in the ab plane and 11.7 along c, with a harmonic mean of 10.9."]}, "run_times": {"this_property": ["r²SCAN single point with band energies, 18 runs (16 atoms, 196 k-points): from 9 s (bands at 40 k-points) to 58 s (bands at 320 k-points) on 16 vCPUs, summing to 10 min.", "BoltzTraP2, band interpolation and Boltzmann transport, 5 runs (16 atoms, 10 bands): from 17 s (40 irreducible k-points) to 38 s (1,309 irreducible k-points) on 4 vCPUs (AMD EPYC), summing to 1.9 min.", "BoltzTraP2, band interpolation and Boltzmann transport (16 atoms, 10 bands, 3,570 irreducible k-points): 1.7 min on 32 vCPUs (AMD EPYC).", "Together these used 3.7 vCPU-hours."]}}